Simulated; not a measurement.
{"formula": "LaCuSnTeSe2", "space_group": "Cmcm", "property": "orbital make-up of the electronic states", "method": {"name": "r²SCAN+rVV10, with Löwdin's projections of the states", "program": "our DFT code", "known_error": "In our tests on 61 crystals, our DFT code and VASP agreed within 0.05 eV on a centre and 1 point on a share nine times in ten, but another choice of orbitals often changes a share by 10 to 60% of itself, and typically moves a centre by 0.1 eV, or by 0.3 for an early metal's d and 0.7 for a metal's p."}, "notes": ["Our DFT code projects the states on free atoms' orbitals, made orthogonal by Löwdin's method, and our own script averages over energy, so counts and shares are approximate.", "A shell's centre is the mean energy of the middle 80% of its filled states, over all its element's atoms, and its marks are the means around their 10% and 90% points. Its count includes its share of the bonds, so a formally empty shell has one too.", "Energies are from the valence-band top, and states are counted down to −12 eV, or −17 for La 5d, Sn 5s, Sn 5p, Te 5s, Te 5p and Se 4p. A shell may have gaps between its marks, so its centre is a mean and needn't be a level. Weight in a distant band can pull a mark far out, and the centre too.", "The shares of the highest filled and the lowest empty state are means over any states that are degenerate with them. Those within 0.3 eV can differ, since a flatter band nearby can outweigh that state.", "The rest of the states lies in shells that aren't named, such as most elements' outer s, or in no orbital, as between the atoms. Most metals' empty p shells aren't projected on, so their neighbours' counts and shares take in part of that weight.", "The d shell of La is wide enough to take in part of the neighbours' states, so its weight in the filled states can be too high.", "The f shell of La is empty in the free atom, so its count is mixed in from other states, and its weight in the filled states depends much on the projection.", "r²SCAN puts the empty f levels of La too low, so their share of the lowest empty states can be too high.", "These states are calculated without spin–orbit coupling, which would split Se 4p, Sn 5p and Te 5p.", "The remaining notes are on the crystal's structure and ground state.", "r²SCAN+rVV10 puts Cu's and Ag's filled d levels too high, so such a compound's gap is typically 0.6 to 1.1 eV too narrow, and can close."], "values": {"filled_shells": {"La 5d": {"electrons_per_atom": 1.9, "centre_eV": null, "lower_mark_eV": null, "upper_mark_eV": -0.9}, "La 4f": {"electrons_per_atom": 0.2, "centre_eV": -1.43, "lower_mark_eV": -3.6, "upper_mark_eV": -0.4}, "Cu 3d": {"electrons_per_atom": 9.8, "centre_eV": -2.15, "lower_mark_eV": -3.3, "upper_mark_eV": -0.9}, "Sn 5s": {"electrons_per_atom": 1.9, "centre_eV": -5.93, "lower_mark_eV": -8.1, "upper_mark_eV": -1.1}, "Sn 5p": {"electrons_per_atom": 1.6, "centre_eV": null, "lower_mark_eV": null, "upper_mark_eV": -1.6}, "Te 5s": {"electrons_per_atom": 1.7, "centre_eV": -10.87, "lower_mark_eV": -11.2, "upper_mark_eV": -8.2}, "Te 5p": {"electrons_per_atom": 4.6, "centre_eV": -2.35, "lower_mark_eV": -4.6, "upper_mark_eV": -0.5}, "Se 4p": {"electrons_per_atom": 4.6, "centre_eV": -2.69, "lower_mark_eV": -4.8, "upper_mark_eV": -0.9}}, "shares_within_0.3_eV_of_the_valence_band_top_percent": {"Te 5p": 36, "Cu 3d": 24, "Se 4p": 22, "Sn 5s": 6, "La 5d": 3, "La 4f": 3, "Sn 5p": 2, "the rest": 3}, "shares_within_0.3_eV_of_the_conduction_band_bottom_percent": {"Sn 5p": 47, "La 5d": 19, "Se 4p": 12, "La 4f": 4, "Cu 3d": 3, "Te 5p": 3, "Sn 5s": 1, "Te 5s": 1, "the rest": 10}, "shares_of_the_highest_filled_state_percent": {"Te 5p": 53, "Cu 3d": 23, "Se 4p": 15, "La 4f": 5, "Sn 5p": 1, "the rest": 2}, "shares_of_the_lowest_empty_state_percent": {"Sn 5p": 50, "La 5d": 20, "Se 4p": 11, "La 4f": 3, "Cu 3d": 2, "Te 5p": 1, "Te 5s": 1, "Sn 5s": 1, "the rest": 10}}, "structure": {"cell": {"a": 4.181, "b": 13.525, "c": 11.672}, "sites": [["La", "4a", 0, 0, 0], ["Cu", "4c", 0, 0.4705, 0.25], ["Sn", "4c", 0, 0.7825, 0.25], ["Te", "4c", 0, 0.0936, 0.25], ["Se", "8f", 0, 0.3594, 0.0836]], "relaxed_in": "r²SCAN+rVV10", "starting_structure": "a calculated one from the Open Quantum Materials Database"}, "ground_state": {"method": "r²SCAN+rVV10", "program": "our DFT code", "energy_above_hull_meV_per_atom": 131, "magnetic_order": "none"}, "notes_on_the_results": {"notes": ["Part of La 5d lies far down, among the s bands, which pull its lower mark down to −10.9 eV, and can pull its centre too, which comes out at −3.26 eV, so neither is given as a value.", "Part of Sn 5p lies far down, among the s bands, which pull its lower mark down to −10.8 eV, and can pull its centre too, which comes out at −3.96 eV, so neither is given as a value."]}, "run_times": {"this_property": ["Our DFT code, r²SCAN+rVV10 single point with density of states (12 atoms, 147 k-points, 980-point k-mesh for the density of states): 47 s on 16 vCPUs (AMD EPYC)."]}}